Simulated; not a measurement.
{"material": "amorphous Ta₂O₅", "defect": "Eu in place of Ta", "method": "These results are calculated by density functional theory, in the hybrid HSE06 unless a key names another functional. The film is modelled by 6 periodic cells, with no surface, which were chosen from 8 for a low energy and a wide gap. First the learned potential PET-MAD-S 1.6 quenched them from the melt at about 70 K/ps, with springs to keep hot anions from pairing. r²SCAN then aged each by keeping whichever of over 100 local disturbances lowered it, and r²SCAN+rVV10 relaxed it to zero stress. Plain r²SCAN then relaxed its atoms once more. Each site is a random Ta atom of a cell. The film only relaxes about the defect, and isn't melted or annealed with it, so an impurity that was there during growth may be bonded otherwise. Our plane-wave PAW DFT code relaxed each charge at fixed volume and spin, first in r²SCAN (500 eV) from distorted starts and from the neighbouring charges' structures, and then in HSE06 (450 eV) from the best of those, at Γ. Spin–orbit coupling and zero-point motion are left out. Charged cells have Kumagai and Oba's correction, and vertical levels that of Gake et al., both in our own code, with the film's dielectric constants from perturbation theory in r²SCAN, at Γ in one to three of its cells.", "known_error": "In our tests, mostly on vacancies, H and main-group guests in oxides and nitrides, a site's thermodynamic level in HSE06 moved by 0.05 eV in VASP at the same structures (root mean square), by 0.2 in a cell four times as large, and by 0.2 with 60% more starts, which moved a mean of six sites by 0.1. Most hardly moved, and a few by 1 eV or more. Those starts moved HSE06's vertical levels by 0.4 eV, and formation energies in both HSE06 and r²SCAN by 0.2, apart from two sites in Si₃N₄. Where we compared them, HSE06's gaps of such cells lay from about 1.5 eV under measured ones (SiO₂ and AlN) to about 1 over (Nb₂O₅), so whether a level near an edge is in a real film's gap isn't settled.", "check_against_measurements": "In HSE06, eleven vertical levels in amorphous oxides were 0.9 eV from measured absorption, photoemission and detrapping energies (root mean square), which misses our bar of 0.6, though an absorption also has the attraction that these leave out. The error in a change was 1.2 eV, against 2.1 for predicting none. HSE06's thermodynamic levels in two silicate glasses failed against redox potentials in melts: under 80% of pairs were in order, and changes were worse than predicting none. A melt compensates each charge and these cells don't, and the errors follow the defect's charge, by about 1 eV for each unit.", "warnings": ["Where a relaxed state has an unpaired hole on the film's anions, its spin was only tried parallel to the 4f shell's."], "definitions": "A level is the Fermi level at which two relaxed charges are equal in energy, whatever barrier lies between them. A vertical level keeps the atoms of its first charge, and has no attraction between electron and hole. Each method's edges are its own highest filled and lowest empty levels of the same cell with nothing added. They can be tail states, and they and the film's own traps can lie on the miscoordinated atoms that a fast quench leaves. U is the level at which a charge gains an electron less that at which it loses one. It is given only at sites where every carrier is on or beside the defect, and the spin on the Eu changes in both steps with no bond between anions made or broken, so its mean needn't be the difference of the mean levels. A carrier counts as spread if under about half of it lies in a sphere of 15 atoms' volume. So small a cell can't hold a shallow, hydrogen-like state. A state with no unpaired electron is spin-restricted. Each method has its own state of each charge, which is the lowest that it found, except that one with a spread carrier has to be 0.7 eV lower to count, and one with a carrier trapped elsewhere 0.5 eV. Charges that weren't tried can be lower, as the film itself can trap further carriers. A bond is any contact within 0.45 Å of the covalent radii's sum that no third atom bridges at over 80°. Formation energies have the Fermi level at the method's own valence edge, and exchange atoms with distorted bcc Eu and bcc Ta. They leave out what the glass itself gained, where undoing the defect shows a gain. If the Eu held all the change, its formal valence would be the charge plus 5. An atom's spin or share is that in its Voronoi cell.", "charges_tried": ["0", "−1", "−2", "−3"], "site": "3 of 6", "place_angstrom": [10.14, 9.24, 7.38], "bonds_of_the_Ta_that_was_there_in_r2scan": "O at 1.91, O at 2.02, O at 2.04, O at 2.05, O at 2.07, O at 2.09, O at 2.13 Å", "the_host_cells_atoms_by_number_of_bonds_in_r2scan": {"O": {"2": 53, "3": 22}, "Ta": {"5": 11, "6": 16, "7": 3}}, "structure_before_relaxing_made_from_the_r2scan_host": {"lattice_angstrom": [[11.624, -0.407, 0.183], [-0.397, 11.579, -0.076], [0.184, -0.077, 10.814]], "positions_angstrom": {"O1": [2.91, 5.74, 5.23], "O2": [9.47, 3.87, 9.41], "O3": [9.46, 6.57, 5.04], "O4": [4.05, 11.35, 11.11], "O5": [1.87, 8.79, 4.01], "O6": [4.8, 4.68, 3.79], "O7": [8.58, 9.22, 6.25], "O8": [9.9, 10.97, 2.96], "O9": [0.18, 5.49, 5.6], "O10": [2.19, 9.93, 1.69], "O11": [-0.23, 8.32, 6.18], "O12": [9.39, 3.57, 1.46], "O13": [-0.16, 4.14, 3.32], "O14": [2.23, 11.22, 5.72], "O15": [3.24, 1.93, 1.43], "O16": [4.48, 6.99, 6.96], "O17": [4.44, 8.81, 9.88], "O18": [5.48, 8.97, 5.09], "O19": [1.56, 3.87, 1.14], "O20": [4.92, 6.21, 9.63], "O21": [5.24, 0.93, 8.6], "O22": [9.74, 9.31, 0.92], "O23": [8.48, 1.84, 3.33], "O24": [10.16, 2.31, 7.24], "O25": [7.59, 8.34, 3.46], "O26": [4.18, 1.59, 3.75], "O27": [10.09, -0.37, 7.92], "O28": [4.41, 3.44, 9.27], "O29": [1.49, 6.33, 2.96], "O30": [11.2, 1.51, 1.53], "O31": [-0.09, 6.08, 8.19], "O32": [5.13, 4.33, 6.66], "O33": [-0.27, 8.4, 2.58], "O34": [5.94, 2.55, 2.35], "O35": [7.23, 10.84, 2.43], "O36": [6.73, 3.68, 8.77], "O37": [1.76, 13.21, -1.05], "O38": [2.32, 7.27, 9.05], "O39": [6.88, 7.98, 7.79], "O40": [6.9, 8.16, 10.64], "O41": [7.65, 4.67, 3.51], "O42": [7.25, 4.02, 0.59], "O43": [9.58, 0.05, 10.85], "O44": [4.47, 10.83, 3.06], "O45": [11.07, 4.9, 0.4], "O46": [9.02, 6.4, 2.07], "O47": [0.69, 7.58, 11.17], "O48": [9.08, 4.74, 6.98], "O49": [2.39, 8.75, 6.8], "O50": [6.99, 10.84, 4.9], "O51": [8.37, 1.56, 9.04], "O52": [4.29, 4.05, 0.85], "O53": [3.9, 2.04, 6.41], "O54": [9.53, 7.35, 7.84], "O55": [-0.35, 10.74, 5.89], "O56": [5.95, 5.96, 11.87], "O57": [0.88, 0.93, 7.91], "O58": [3.18, -1.08, 8.9], "O59": [7.08, 11.04, 7.51], "O60": [3.07, 7.34, 1.13], "O61": [5.25, 8.53, 2.11], "O62": [0.72, -0.31, 0.19], "O63": [7.61, 5.75, 9.79], "O64": [0.04, 9.92, 8.49], "O65": [0.96, 2.04, 5.49], "O66": [4.92, 9.73, 7.63], "O67": [6.52, 6.42, 5.03], "O68": [2.02, 0.41, 3.39], "O69": [6.92, -0.78, 10.13], "O70": [1.96, 4.55, 9.61], "O71": [7.03, 2.34, 6.74], "O72": [9.84, 0.5, 5.37], "O73": [8.9, 9.35, 9.11], "O74": [9.72, 6.78, 10.38], "O75": [2.49, 3.43, 3.85], "Ta76": [10.29, 7.63, 1.27], "Ta77": [10.3, 11.22, 1.13], "Ta78": [0.98, 6.12, 9.67], "Ta79": [8.75, 0.09, 3.91], "Ta80": [5.81, 4.73, 10.26], "Ta81": [4.82, 5.68, 5.52], "Ta82": [10.43, 6.03, 6.7], "Ta83": [1.26, 9.54, 5.57], "Ta84": [11.37, 3.35, 1.74], "Ta85": [1.44, 5.05, 4.26], "Ta86": [9.15, 4.9, 10.83], "Ta87": [5.32, 2.56, 7.62], "Ta88": [5.12, -0.74, 9.55], "Ta89": [1.64, 8.18, 2.1], "Ta90": [2.95, 3.08, 10.59], "Ta91": [7.98, 7.63, 9.27], "Ta92": [4.91, 7.6, 0.51], "Ta93": [6.03, 9.7, 3.36], "Ta94": [8.53, -0.27, 9.2], "Ta95": [7.65, 3.27, 2.39], "Ta96": [1.54, -0.26, 9.19], "Ta97": [6.67, 9.5, 6.53], "Ta98": [4.18, 3.25, 2.73], "Ta99": [2.67, 1.37, 5.02], "Ta100": [3.47, 0.06, 2.2], "Ta101": [11.16, 0.83, 6.7], "Ta102": [8.04, 6.6, 3.88], "Ta103": [8.47, 3.08, 7.84], "Ta104": [3.69, 8.22, 8.07], "Eu105": [10.14, 9.24, 7.38]}}, "gap_in_hse06_ev": 4.79, "gap_in_r2scan_ev": 3.71, "levels": [{"charges": "0/−1", "above_valence_edge_in_hse06_ev": 2.45, "below_conduction_edge_in_hse06_ev": 2.34, "above_valence_edge_in_r2scan_ev": 1.56, "notes_on_hse06": ["Here the spin changes on the atoms beside the Eu, and hardly on the Eu itself."]}, {"charges": "−1/−2", "above_valence_edge_in_hse06_ev": 1.19, "below_conduction_edge_in_hse06_ev": 3.6, "above_valence_edge_in_r2scan_ev": 0.49, "notes_on_hse06": ["Here the spin changes on the atoms beside the Eu, and hardly on the Eu itself."]}, {"charges": "−2/−3", "above_valence_edge_in_hse06_ev": 3.89, "below_conduction_edge_in_hse06_ev": 0.9, "above_valence_edge_in_r2scan_ev": 2.69}, {"charges": "0/−2", "above_valence_edge_in_hse06_ev": 1.82, "below_conduction_edge_in_hse06_ev": 2.97, "above_valence_edge_in_r2scan_ev": 1.02}], "vertical_levels": [{"from_charge": "0", "to_charge": "−1", "above_valence_edge_in_hse06_ev": 4.55, "below_conduction_edge_in_hse06_ev": 0.24}, {"from_charge": "−1", "to_charge": "−2", "above_valence_edge_in_hse06_ev": 3.11, "below_conduction_edge_in_hse06_ev": 1.68}, {"from_charge": "−2", "to_charge": "−3", "above_valence_edge_in_hse06_ev": 4.91, "below_conduction_edge_in_hse06_ev": -0.11, "notes_on_hse06": ["Here it lies within the conduction band."]}, {"from_charge": "−3", "to_charge": "−2", "above_valence_edge_in_hse06_ev": 2.89, "below_conduction_edge_in_hse06_ev": 1.9}], "states_in_hse06": [{"charge": "0", "unpaired_electrons": 6, "carriers": "on or beside the defect", "lowest_of_the_charges_tried_at_fermi_levels": "below 1.82 eV", "formation_energy_in_r2scan_ev": 3.72, "bonds_of_the_added_Eu": "O at 2.28, O at 2.29, O at 2.37, O at 2.39, O at 2.41, O at 2.44, O at 2.50, O at 2.61, O at 2.89 Å", "new_bonds_between_anions": ["O7–O25 at 1.45 Å"], "atoms_with_most_spin": [{"atom": "Eu105", "spin": 6.01}], "other_minima": [{"uncorrected_energy_over_this_in_hse06_ev": 1.48, "unpaired_electrons": 6, "carriers": "some trapped elsewhere in the film"}], "unpaired_electrons_tried_in_either_method": [6, 8], "starts": {"HSE06": 2, "r²SCAN": 26}, "largest_force_ev_per_angstrom": 0.041, "relaxed_positions_of_atoms_that_moved_over_0.15_angstrom": {"O2": [9.43, 3.7, 9.38], "O3": [9.64, 6.26, 4.98], "O4": [4.21, 11.39, 11.23], "O7": [8.1, 8.44, 5.3], "O8": [9.72, 11.14, 2.89], "O9": [0.32, 5.31, 5.7], "O10": [1.92, 10.1, 1.58], "O11": [-0.12, 8.12, 5.99], "O18": [5.35, 8.79, 4.97], "O23": [8.47, 1.91, 3.55], "O24": [10.06, 2.24, 6.97], "O25": [7.95, 8.65, 3.88], "O27": [10.42, -0.19, 8.16], "O35": [7.04, 10.98, 2.54], "O39": [7.05, 7.98, 7.69], "O43": [9.38, 0.1, 10.93], "O44": [4.19, 10.7, 3.1], "O46": [8.92, 6.67, 2.23], "O49": [2.56, 8.73, 6.83], "O50": [6.77, 10.78, 4.98], "O51": [8.32, 1.43, 8.79], "O54": [9.49, 7.17, 7.76], "O55": [-0.21, 10.83, 5.58], "O57": [1.12, 1.09, 7.6], "O58": [3.21, -0.93, 8.97], "O59": [7.7, 10.49, 7.31], "O60": [3.24, 7.68, 1.36], "O61": [5.7, 8.5, 2.12], "O62": [0.4, -0.28, -0.25], "O64": [0.46, 9.95, 7.83], "O65": [0.9, 2.04, 5.31], "O69": [6.95, -0.8, 9.83], "O72": [9.68, 0.07, 5.54], "O73": [8.99, 9.28, 9.23], "O75": [2.51, 3.55, 3.76], "Ta82": [10.57, 5.96, 6.73], "Ta83": [1.22, 9.54, 5.74], "Ta89": [1.64, 8.3, 2.26], "Ta93": [5.79, 9.83, 3.4], "Ta94": [8.66, -0.34, 9.13], "Ta96": [1.5, -0.2, 8.9], "Ta97": [6.42, 9.35, 6.49], "Ta100": [3.28, 0.1, 2.19], "Ta102": [8.14, 6.64, 4.06], "Eu105": [9.87, 9.28, 7.0]}}, {"charge": "−1", "unpaired_electrons": 7, "carriers": "on or beside the defect", "formation_energy_in_r2scan_ev": 5.27, "correction_included_in_hse06_ev": -0.03, "bonds_of_the_added_Eu": "O at 2.27, O at 2.30, O at 2.37, O at 2.39, O at 2.42, O at 2.44, O at 2.52, O at 2.52, O at 2.90 Å", "atoms_with_most_spin": [{"atom": "Eu105", "spin": 6.0}, {"atom": "O55", "spin": 0.56, "from_the_added_atom_angstrom": 2.3, "bonds": "Ta at 2.07, Ta at 2.27, Eu at 2.30 Å"}, {"atom": "O64", "spin": 0.43, "from_the_added_atom_angstrom": 2.5, "bonds": "Ta at 1.99, Ta at 2.17, Eu at 2.52 Å"}], "other_minima": [{"uncorrected_energy_over_this_in_hse06_ev": -0.11, "unpaired_electrons": 7, "carriers": "some trapped elsewhere in the film"}, {"uncorrected_energy_over_this_in_hse06_ev": 0.44, "unpaired_electrons": 7}, {"uncorrected_energy_over_this_in_hse06_ev": 1.09, "unpaired_electrons": 7}], "unpaired_electrons_tried_in_either_method": [7], "starts": {"HSE06": 6, "r²SCAN": 11}, "largest_force_ev_per_angstrom": 0.029, "relaxed_positions_of_atoms_that_moved_over_0.15_angstrom": {"O2": [9.41, 3.7, 9.38], "O3": [9.63, 6.42, 5.06], "O4": [4.24, 11.41, 11.08], "O6": [4.78, 4.82, 3.65], "O7": [8.11, 8.41, 5.6], "O8": [9.81, 11.26, 2.9], "O9": [0.22, 5.22, 5.75], "O11": [-0.05, 8.1, 6.05], "O14": [2.44, 11.08, 5.73], "O16": [4.66, 6.86, 6.94], "O18": [5.34, 8.98, 4.95], "O23": [8.46, 2.03, 3.64], "O24": [10.06, 2.29, 6.99], "O25": [7.39, 8.38, 3.18], "O26": [4.21, 1.83, 4.03], "O27": [10.42, -0.2, 8.16], "O29": [1.25, 6.43, 3.02], "O30": [11.26, 1.49, 1.35], "O32": [5.04, 4.23, 6.48], "O33": [-0.15, 8.76, 2.51], "O34": [6.0, 2.67, 2.49], "O35": [7.2, 11.05, 2.49], "O41": [7.71, 4.94, 3.51], "O43": [9.38, 0.13, 10.91], "O44": [4.48, 11.02, 3.07], "O45": [11.05, 4.75, 0.33], "O46": [9.22, 6.67, 2.43], "O49": [2.65, 8.58, 6.89], "O51": [8.31, 1.42, 8.77], "O53": [3.76, 2.0, 6.58], "O54": [9.47, 7.15, 7.84], "O55": [-0.11, 10.8, 5.76], "O57": [1.08, 1.25, 7.72], "O58": [3.19, -0.83, 8.93], "O59": [7.68, 10.5, 7.31], "O61": [5.12, 8.79, 1.97], "O62": [0.4, -0.36, -0.26], "O64": [0.54, 10.09, 7.66], "O65": [0.94, 1.92, 5.31], "O68": [2.18, 0.43, 3.39], "O69": [6.97, -0.84, 9.83], "O72": [9.82, 0.06, 5.51], "O73": [8.99, 9.3, 9.24], "O74": [9.68, 6.72, 10.55], "O75": [2.45, 3.63, 3.73], "Ta77": [10.18, 11.24, 1.03], "Ta83": [1.4, 9.38, 5.8], "Ta89": [1.67, 8.22, 2.25], "Ta94": [8.66, -0.35, 9.13], "Ta95": [7.67, 3.43, 2.54], "Ta96": [1.54, -0.04, 8.96], "Ta97": [6.57, 9.26, 6.41], "Ta99": [2.69, 1.22, 5.11], "Ta102": [8.05, 6.9, 4.13], "Ta104": [3.89, 7.96, 8.18], "Eu105": [9.83, 9.23, 7.0]}}, {"charge": "−2", "unpaired_electrons": 6, "carriers": "on or beside the defect", "lowest_of_the_charges_tried_at_fermi_levels": "above 1.82 eV and below 3.89 eV", "formation_energy_in_r2scan_ev": 5.76, "correction_included_in_hse06_ev": 0.03, "bonds_of_the_added_Eu": "O at 2.29, O at 2.31, O at 2.38, O at 2.38, O at 2.38, O at 2.41, O at 2.41, O at 2.56, O at 3.07 Å", "atoms_with_most_spin": [{"atom": "Eu105", "spin": 6.0}], "unpaired_electrons_tried_in_either_method": [6], "starts": {"HSE06": 2, "r²SCAN": 13}, "largest_force_ev_per_angstrom": 0.016, "relaxed_positions_of_atoms_that_moved_over_0.15_angstrom": {"O1": [2.89, 5.94, 5.15], "O2": [9.42, 3.67, 9.41], "O3": [9.63, 6.37, 5.05], "O4": [4.22, 11.44, 11.08], "O7": [8.15, 8.42, 5.57], "O8": [9.78, 11.17, 2.95], "O9": [0.26, 5.27, 5.75], "O10": [2.21, 10.0, 1.5], "O11": [-0.1, 8.14, 5.99], "O14": [2.42, 11.1, 5.75], "O18": [5.33, 8.95, 4.92], "O22": [9.53, 9.37, 0.99], "O23": [8.46, 2.03, 3.61], "O24": [10.14, 2.26, 7.08], "O25": [7.32, 8.33, 3.16], "O26": [4.16, 1.84, 4.0], "O27": [10.36, -0.2, 8.13], "O29": [1.24, 6.52, 2.99], "O32": [4.98, 4.36, 6.7], "O33": [-0.18, 8.85, 2.42], "O34": [6.01, 2.69, 2.51], "O35": [7.16, 11.04, 2.47], "O41": [7.67, 4.96, 3.57], "O43": [9.43, 0.13, 10.87], "O44": [4.45, 11.02, 3.08], "O45": [11.06, 4.76, 0.32], "O46": [9.21, 6.71, 2.46], "O51": [8.28, 1.39, 8.77], "O53": [3.82, 2.04, 6.56], "O54": [9.47, 7.12, 7.84], "O55": [-0.19, 10.81, 5.62], "O57": [1.11, 0.98, 7.71], "O59": [7.67, 10.48, 7.31], "O61": [5.08, 8.81, 1.9], "O62": [0.47, -0.32, -0.06], "O64": [0.28, 9.89, 8.14], "O67": [6.45, 6.48, 5.17], "O69": [6.97, -0.86, 9.86], "O72": [9.74, 0.21, 5.52], "O73": [8.95, 9.27, 9.24], "O74": [9.68, 6.71, 10.55], "O75": [2.46, 3.76, 3.65], "Ta79": [8.66, 0.19, 3.97], "Ta85": [1.38, 5.19, 4.25], "Ta94": [8.66, -0.37, 9.13], "Ta95": [7.67, 3.47, 2.59], "Ta96": [1.52, -0.3, 9.01], "Ta97": [6.56, 9.26, 6.39], "Ta99": [2.71, 1.23, 5.16], "Ta102": [8.03, 6.92, 4.18], "Eu105": [9.88, 9.22, 7.04]}}, {"charge": "−3", "unpaired_electrons": 7, "carriers": "on or beside the defect", "lowest_of_the_charges_tried_at_fermi_levels": "above 3.89 eV", "formation_energy_in_r2scan_ev": 8.46, "correction_included_in_hse06_ev": 0.22, "bonds_of_the_added_Eu": "O at 2.43, O at 2.44, O at 2.47, O at 2.50, O at 2.52, O at 2.53, O at 2.59, O at 2.60, O at 2.90 Å", "atoms_with_most_spin": [{"atom": "Eu105", "spin": 6.83}], "unpaired_electrons_tried_in_either_method": [7], "starts": {"HSE06": 2, "r²SCAN": 9}, "largest_force_ev_per_angstrom": 0.024, "relaxed_positions_of_atoms_that_moved_over_0.15_angstrom": {"O2": [9.43, 3.73, 9.34], "O3": [9.59, 6.43, 5.05], "O4": [4.32, 11.42, 11.16], "O7": [8.01, 8.37, 5.54], "O8": [9.81, 11.19, 2.87], "O9": [0.19, 5.18, 5.75], "O10": [2.18, 10.03, 1.52], "O11": [0.0, 8.02, 5.98], "O14": [2.6, 10.98, 5.79], "O16": [4.61, 6.88, 6.99], "O18": [5.33, 8.99, 4.93], "O21": [5.39, 0.91, 8.58], "O22": [9.61, 9.36, 0.97], "O23": [8.48, 2.01, 3.56], "O24": [10.12, 2.24, 6.96], "O25": [7.31, 8.33, 3.13], "O26": [4.01, 1.92, 4.12], "O27": [10.58, -0.13, 8.18], "O29": [1.14, 6.54, 3.04], "O32": [5.01, 4.24, 6.58], "O33": [-0.16, 8.86, 2.45], "O34": [5.97, 2.63, 2.53], "O35": [7.18, 11.03, 2.45], "O41": [7.69, 4.92, 3.49], "O43": [9.43, 0.14, 10.87], "O44": [4.48, 11.07, 3.1], "O45": [11.03, 4.76, 0.3], "O46": [9.22, 6.7, 2.44], "O49": [2.61, 8.6, 6.82], "O51": [8.39, 1.43, 8.77], "O53": [3.84, 1.96, 6.63], "O54": [9.44, 7.06, 7.86], "O55": [-0.02, 10.85, 5.49], "O57": [1.37, 1.01, 7.36], "O58": [3.26, -0.84, 8.99], "O59": [7.68, 10.57, 7.28], "O61": [5.08, 8.85, 1.9], "O62": [0.42, -0.34, -0.29], "O64": [0.61, 9.93, 7.78], "O65": [0.94, 2.05, 5.23], "O68": [2.2, 0.35, 3.53], "O69": [7.05, -0.83, 9.84], "O72": [9.79, 0.11, 5.47], "O73": [8.99, 9.31, 9.25], "O74": [9.67, 6.72, 10.55], "O75": [2.41, 3.85, 3.47], "Ta77": [10.22, 11.22, 0.99], "Ta83": [1.28, 9.47, 5.72], "Ta85": [1.31, 5.17, 4.24], "Ta89": [1.67, 8.28, 2.22], "Ta94": [8.73, -0.36, 9.08], "Ta95": [7.63, 3.42, 2.52], "Ta96": [1.55, -0.2, 8.84], "Ta97": [6.57, 9.32, 6.39], "Ta99": [2.63, 1.13, 5.33], "Ta101": [11.22, 0.77, 6.54], "Ta102": [8.0, 6.89, 4.13], "Ta103": [8.47, 3.04, 7.67], "Ta104": [3.81, 8.1, 8.08], "Eu105": [9.88, 9.25, 6.9]}}]}